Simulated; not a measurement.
{"formula": "BaBi2Al2O7", "space_group": "R32", "property": "spin–orbit splittings at the band edges", "method": {"name": "r²SCAN with spin–orbit coupling", "program": "dft", "known_error": "In our tests on 11 semiconductors with no atom heavier than tellurium, r²SCAN's split-off energies were typically 5% under the measured ones (in Carrier and Wei, arXiv:cond-mat/0403409), while its gaps are usually too narrow, and its spin splittings have had only one test against measurement (Sakano et al., arXiv:1205.3005)."}, "notes": ["The bands, and so the gap, were made self-consistent with spin–orbit coupling, with no atom moved.", "Coordinates of k are in the reciprocal axes of the conventional cell.", "The remaining notes are on the crystal's structure and ground state.", "With spin–orbit coupling a gap in r²SCAN is usually too narrow, so it needn't be nearer the real one than the gap without."], "structure": {"cell": {"a": 5.523, "c": 24.166}, "sites": [["Ba", "3a", 0, 0, 0], ["Bi", "6c", 0, 0, 0.2168], ["Al", "6c", 0, 0, 0.4281], ["O", "3b", 0, 0, 0.5], ["O", "18f", 0.0088, 0.3967, 0.0703]], "relaxed_in": "r²SCAN", "starting_structure": "a calculated one from the Open Quantum Materials Database"}, "values": {"r²SCAN_gap_without_the_coupling_eV": 3.86, "r²SCAN_gap_with_the_coupling_eV": 3.74, "valence_top_at": "Γ", "conduction_bottom_at": "near k = (0.33, 0.35, 0.19)", "valence_spin_splitting_meV": 0, "valence_spin_splitting_coefficient_α_eV_Å": "under 0.05", "conduction_spin_splitting_meV": 44}, "ground_state": {"method": "r²SCAN", "program": "dft", "energy_above_hull_meV_per_atom": 45, "magnetic_order": "none"}, "notes_on_the_results": {"notes": ["Without the coupling, the valence edge at Γ has three levels within 248 meV. With it, the second pair of levels there lies 224 meV lower than the first, and the third 259 meV lower. The closest fit to one threefold level has a split-off energy of 47 meV. That doesn't count as a value, since unrelated levels can fit so small an energy by chance.", "Without the coupling, the conduction edge isn't a threefold level that lies clear of the other bands, so it gets no split-off energy.", "Spins at the valence edge: the band's two branches lie within 1 meV of each other. Near Γ they have no splitting that is linear in k, or one with a coefficient under 0.05 eV Å. The fit gives about 0.040, which is too small to be resolved here.", "Spins at the conduction edge: the band's two branches lie 44 meV apart. The edge is a valley away from the k-points at which time reversal makes them meet, so it has no linear coefficient. Of such points the band comes nearest to the edge at Γ, 395 meV higher, near which its branches part by 2αk, with α of 0.61 eV Å along [0 0 1] and next to nothing across it.", "The remaining notes are on the crystal's structure and ground state.", "Without spin–orbit coupling, a wide gap in r²SCAN of an oxide of Bi is typically within about 10% of the measured edge of absorption."]}, "run_times": {"this_property": ["r²SCAN+SOC single point with band energies (12 atoms, 49 k-points, with a search for the band edges over many further k-points): 32 s on 16 vCPUs (AMD EPYC)."]}}